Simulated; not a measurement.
{"material": "ZnO/Mg₀.₃₇₅Zn₀.₆₂₅O on Al₀.₂₅Ga₀.₇₅N(0001)", "family": "junctions of wurtzite nitrides and oxides", "design": {"substrate": "Al0.25Ga0.75N", "face": "0001", "first": "ZnO", "second": "Mg0.375Zn0.625O"}, "junction": "ZnO/Mg₀.₃₇₅Zn₀.₆₂₅O on Al₀.₂₅Ga₀.₇₅N(0001)", "substrate": "Al0.25Ga0.75N", "face": "0001", "method": "VASP. Each layer is strained to the substrate's lattice and relaxed in r²SCAN+rVV10. Its band edges are HSE06's, plus the shift that spin–orbit coupling gives the valence edge in r²SCAN. A superlattice of the two, relaxed in r²SCAN, lines them up. An alloy's conduction edge is the centre of its lowest unfolded valley.", "check_against_measurements": {"summary": "Against ten measured wurtzite junctions, all with GaN or ZnO as one side, changes in the barrier for holes were worse than predicting none. That comes from ScAlN on GaN, which missed a second-hand value (Jin et al., 2020, as quoted by Lonergan et al., 2026) by 0.79 eV. Our DFT code gives the same barrier within 0.01, and the cause is unchecked. Scandium was left out of these rules after that was seen. The other nine missed by 0.07 on average, where their measured barriers average only 0.11 and none is over 0.25, so they miss the bar too. Of four barriers for electrons, two came out at about half the measured value, and one at over twice it. Larger barriers are unchecked, and the gaps weren't scored.", "properties": {"barrier for electrons": {"bar": "missed, with only four measured junctions against the six needed, which were 0.18 eV off on barriers that average 0.33", "least_change_taken_as_resolved": "0.35 eV"}, "barrier for holes": {"bar": "missed, with an error in a change of 0.25 eV, or 0.09 without one junction with scandium, where predicting no change has 0.17 and the bar is half of that", "least_change_taken_as_resolved": "0.35 eV"}}, "failed": {"barrier for holes, counting one junction with scandium, which was then left out of the family": "an error in a change of 0.25 eV, against a bar of 0.09 and 0.17 for predicting no change"}}, "limits": "The atoms are at rest and the interfaces abrupt. Each layer is taken as coherent and uniform, whether or not it could be grown so. This method's gaps are mostly too small, by up to about 0.3 eV in cubic III–V compounds, 0.5 in cubic II–VI ones and 0.9 in ZnO, so it can close a narrow gap that is really open. On this polar face the layers' polarisation gives them fields. The barriers are the steps at the interfaces, without those. An alloy's small cell can split its top valence bands without any strain, which lifts its valence edge. The small cell also mixes the valleys, so the conduction edge can lie 0.3 eV above the cell's lowest level, and is then uncertain by about 0.1. The line-up is the mean over two cuts of the alloy's cell, of which the first is shown.", "definition": "A barrier is the step in energy that a carrier meets in passing from the first layer into the second, as the mean of the superlattice's two interfaces. For electrons it is the second layer's conduction edge less the first's, and for holes the first layer's valence edge less the second's.", "barriers_eV": {"HSE06": {"electrons": 0.514, "holes": 0.35}, "HSE06 with spin–orbit coupling": {"electrons": 0.514, "holes": 0.36}}, "alignment_as_calculated": "of type I, with both carriers in the first layer", "fields_along_0001_in_the_superlattices_layers_MV_per_cm": [-0.8, 1.2], "first_layer": {"material": "ZnO", "cell": "four atoms", "unstrained_a_by_Vegards_law_A": 3.228, "mean_strain_in_plane_percent": -2.04, "strain_along_growth_axis_percent": 2.05, "mean_tensile_stress_in_plane_GPa": -4.8, "mean_bond_lengths_A": {"Zn–O": 1.957}, "band_gap_eV": {"HSE06": 2.467, "HSE06 with spin–orbit coupling": 2.451}, "HSE06_valleys_above_conduction_edge_eV": {"Γ": [-0.0], "U": [4.79, 4.79, 4.79], "M": [5.46, 5.46, 5.46], "K": [6.48]}, "r2SCAN_splitting_of_top_two_valence_bands_eV": 0.029, "structure_before_relaxing": {"cell_A": [[3.162, 0.0, 0.0], [-1.581, 2.738, 0.0], [0.0, 0.0, 5.279]], "symbols": ["Zn", "O", "Zn", "O"], "positions_A": [[-0.0, 1.826, 1.32], [-0.0, 1.826, 3.299], [1.581, 0.913, 3.959], [1.581, 0.913, 0.66]]}, "structure_after_relaxing": {"cell_A": [[3.162, 0.0, 0.0], [-1.581, 2.738, 0.0], [0.0, 0.0, 5.321]], "symbols": ["Zn", "O", "Zn", "O"], "positions_A": [[0.0, 1.826, 1.349], [0.0, 1.826, 3.307], [1.581, 0.913, 4.01], [1.581, 0.913, 0.646]]}}, "second_layer": {"material": "Mg0.375Zn0.625O", "cell": "one special quasirandom structure of 32 atoms", "unstrained_a_by_Vegards_law_A": 3.231, "mean_strain_in_plane_percent": -2.14, "strain_along_growth_axis_percent": 1.62, "mean_tensile_stress_in_plane_GPa": -5.7, "mean_bond_lengths_A": {"Mg–O": 1.942, "Zn–O": 1.959}, "band_gap_eV": {"HSE06": 3.331, "HSE06 with spin–orbit coupling": 3.324}, "HSE06_valleys_above_conduction_edge_eV": {"Γ": [0.0], "U": [4.39, 4.38, 4.38], "M": [5.19, 5.18, 5.18], "K": [5.66]}, "r2SCAN_splitting_of_top_two_valence_bands_by_strain_and_the_cells_low_symmetry_eV": 0.032, "structure_before_relaxing": {"cell_A": [[6.324, 0.0, 0.0], [-3.162, 5.477, 0.0], [0.0, 0.0, 10.552]], "symbols": ["Mg", "O", "Zn", "O", "Zn", "O", "Mg", "O", "Zn", "O", "Mg", "O", "Zn", "O", "Zn", "O", "Zn", "O", "Zn", "O", "Zn", "O", "Mg", "O", "Zn", "O", "Zn", "O", "Mg", "O", "Mg", "O"], "positions_A": [[-0.0, 1.826, 1.319], [-0.0, 1.826, 3.297], [1.581, 0.913, 3.957], [1.581, 0.913, 0.659], [-0.0, 1.826, 6.595], [-0.0, 1.826, 8.573], [1.581, 0.913, 9.233], [1.581, 0.913, 5.935], [-1.581, 4.564, 1.319], [-1.581, 4.564, 3.297], [-0.0, 3.651, 3.957], [-0.0, 3.651, 0.659], [-1.581, 4.564, 6.595], [-1.581, 4.564, 8.573], [-0.0, 3.651, 9.233], [-0.0, 3.651, 5.935], [3.162, 1.826, 1.319], [3.162, 1.826, 3.297], [4.743, 0.913, 3.957], [4.743, 0.913, 0.659], [3.162, 1.826, 6.595], [3.162, 1.826, 8.573], [4.743, 0.913, 9.233], [4.743, 0.913, 5.935], [1.581, 4.564, 1.319], [1.581, 4.564, 3.297], [3.162, 3.651, 3.957], [3.162, 3.651, 0.659], [1.581, 4.564, 6.595], [1.581, 4.564, 8.573], [3.162, 3.651, 9.233], [3.162, 3.651, 5.935]]}, "structure_after_relaxing": {"cell_A": [[6.324, 0.0, 0.0], [-3.162, 5.477, 0.0], [0.0, 0.0, 10.585]], "symbols": ["Mg", "O", "Zn", "O", "Zn", "O", "Mg", "O", "Zn", "O", "Mg", "O", "Zn", "O", "Zn", "O", "Zn", "O", "Zn", "O", "Zn", "O", "Mg", "O", "Zn", "O", "Zn", "O", "Mg", "O", "Mg", "O"], "positions_A": [[0.0, 1.82, 1.331], [-0.001, 1.841, 3.282], [1.566, 0.913, 3.99], [1.568, 0.92, 0.623], [-0.007, 1.842, 6.644], [-0.003, 1.812, 8.608], [1.589, 0.911, 9.25], [1.577, 0.91, 5.953], [-1.584, 4.575, 1.334], [-1.574, 4.562, 3.298], [-0.004, 3.649, 3.977], [0.002, 3.643, 0.658], [-1.571, 4.547, 6.638], [-1.59, 4.563, 8.6], [0.009, 3.657, 9.272], [0.013, 3.657, 5.927], [3.16, 1.815, 1.333], [3.159, 1.822, 3.296], [4.755, 0.919, 3.99], [4.754, 0.919, 0.63], [3.167, 1.828, 6.64], [3.162, 1.824, 8.603], [4.732, 0.907, 9.26], [4.745, 0.904, 5.954], [1.584, 4.574, 1.344], [1.572, 4.562, 3.308], [3.165, 3.654, 3.985], [3.16, 3.65, 0.632], [1.578, 4.561, 6.626], [1.596, 4.569, 8.578], [3.159, 3.643, 9.261], [3.154, 3.655, 5.95]]}}, "superlattice_before_relaxing": {"cell_A": [[6.324, 0.0, 0.0], [-3.162, 5.477, 0.0], [0.0, 0.0, 31.84]], "symbols": ["Zn", "O", "Zn", "O", "Zn", "O", "Zn", "O", "Zn", "O", "Zn", "O", "Zn", "O", "Zn", "O", "Zn", "O", "Zn", "O", "Zn", "O", "Zn", "O", "Zn", "O", "Zn", "O", "Zn", "O", "Zn", "O", "Zn", "O", "Zn", "O", "Zn", "O", "Zn", "O", "Zn", "O", "Zn", "O", "Zn", "O", "Zn", "O", "Mg", "O", "Zn", "O", "Zn", "O", "Mg", "O", "Zn", "O", "Mg", "O", "Zn", "O", "Zn", "O", "Zn", "O", "Zn", "O", "Zn", "O", "Mg", "O", "Zn", "O", "Zn", "O", "Mg", "O", "Mg", "O", "Mg", "O", "Zn", "O", "Zn", "O", "Mg", "O", "Zn", "O", "Zn", "O", "Zn", "O", "Zn", "O"], "positions_A": [[0.0, 1.826, 1.349], [0.0, 1.826, 3.307], [1.581, 0.913, 4.01], [1.581, 0.913, 0.646], [0.0, 1.826, 6.67], [0.0, 1.826, 8.627], [1.581, 0.913, 9.331], [1.581, 0.913, 5.967], [0.0, 1.826, 11.991], [0.0, 1.826, 13.948], [1.581, 0.913, 14.652], [1.581, 0.913, 11.288], [-1.581, 4.564, 1.349], [-1.581, 4.564, 3.307], [0.0, 3.651, 4.01], [-0.0, 3.651, 0.646], [-1.581, 4.564, 6.67], [-1.581, 4.564, 8.627], [0.0, 3.651, 9.331], [-0.0, 3.651, 5.967], [-1.581, 4.564, 11.991], [-1.581, 4.564, 13.948], [0.0, 3.651, 14.652], [-0.0, 3.651, 11.288], [3.162, 1.826, 1.349], [3.162, 1.826, 3.307], [4.743, 0.913, 4.01], [4.743, 0.913, 0.646], [3.162, 1.826, 6.67], [3.162, 1.826, 8.627], [4.743, 0.913, 9.331], [4.743, 0.913, 5.967], [3.162, 1.826, 11.991], [3.162, 1.826, 13.948], [4.743, 0.913, 14.652], [4.743, 0.913, 11.288], [1.581, 4.564, 1.349], [1.581, 4.564, 3.307], [3.162, 3.651, 4.01], [3.162, 3.651, 0.646], [1.581, 4.564, 6.67], [1.581, 4.564, 8.627], [3.162, 3.651, 9.331], [3.162, 3.651, 5.967], [1.581, 4.564, 11.991], [1.581, 4.564, 13.948], [3.162, 3.651, 14.652], [3.162, 3.651, 11.288], [0.0, 1.82, 17.294], [-0.001, 1.841, 19.244], [1.566, 0.913, 19.953], [1.568, 0.92, 16.586], [-0.007, 1.842, 22.607], [-0.003, 1.812, 24.571], [1.589, 0.911, 25.213], [1.577, 0.91, 21.916], [-1.584, 4.575, 17.297], [-1.574, 4.562, 19.261], [-0.004, 3.649, 19.94], [0.002, 3.643, 16.621], [-1.571, 4.547, 22.601], [-1.59, 4.563, 24.563], [0.009, 3.657, 25.234], [0.013, 3.657, 21.89], [3.16, 1.815, 17.296], [3.159, 1.822, 19.259], [4.755, 0.919, 19.953], [4.754, 0.919, 16.593], [3.167, 1.828, 22.602], [3.162, 1.824, 24.566], [4.732, 0.907, 25.223], [4.745, 0.904, 21.916], [1.584, 4.574, 17.307], [1.572, 4.562, 19.27], [3.165, 3.654, 19.948], [3.16, 3.65, 16.594], [1.578, 4.561, 22.588], [1.596, 4.569, 24.54], [3.159, 3.643, 25.224], [3.154, 3.655, 21.913], [0.0, 1.82, 27.879], [-0.001, 1.841, 29.829], [1.566, 0.913, 30.538], [1.568, 0.92, 27.171], [-1.584, 4.575, 27.882], [-1.574, 4.562, 29.846], [-0.004, 3.649, 30.525], [0.002, 3.643, 27.206], [3.16, 1.815, 27.881], [3.159, 1.822, 29.844], [4.755, 0.919, 30.538], [4.754, 0.919, 27.178], [1.584, 4.574, 27.892], [1.572, 4.562, 29.855], [3.165, 3.654, 30.533], [3.16, 3.65, 27.179]]}, "superlattice_after_relaxing": {"cell_A": [[6.324, 0.0, 0.0], [-3.162, 5.477, 0.0], [0.0, 0.0, 31.84]], "symbols": ["Zn", "O", "Zn", "O", "Zn", "O", "Zn", "O", "Zn", "O", "Zn", "O", "Zn", "O", "Zn", "O", "Zn", "O", "Zn", "O", "Zn", "O", "Zn", "O", "Zn", "O", "Zn", "O", "Zn", "O", "Zn", "O", "Zn", "O", "Zn", "O", "Zn", "O", "Zn", "O", "Zn", "O", "Zn", "O", "Zn", "O", "Zn", "O", "Mg", "O", "Zn", "O", "Zn", "O", "Mg", "O", "Zn", "O", "Mg", "O", "Zn", "O", "Zn", "O", "Zn", "O", "Zn", "O", "Zn", "O", "Mg", "O", "Zn", "O", "Zn", "O", "Mg", "O", "Mg", "O", "Mg", "O", "Zn", "O", "Zn", "O", "Mg", "O", "Zn", "O", "Zn", "O", "Zn", "O", "Zn", "O"], "positions_A": [[-0.0, 1.832, 1.352], [-0.001, 1.822, 3.31], [1.58, 0.909, 4.008], [1.579, 0.912, 0.648], [-0.001, 1.822, 6.664], [-0.0, 1.825, 8.624], [1.581, 0.912, 9.326], [1.58, 0.909, 5.966], [0.001, 1.828, 11.994], [0.001, 1.83, 13.957], [1.586, 0.915, 14.656], [1.581, 0.915, 11.288], [-1.576, 4.56, 1.35], [-1.582, 4.56, 3.309], [-0.001, 3.648, 4.008], [-0.0, 3.651, 0.633], [-1.582, 4.56, 6.664], [-1.581, 4.563, 8.624], [-0.0, 3.65, 9.325], [-0.001, 3.648, 5.966], [-1.58, 4.566, 11.991], [-1.578, 4.567, 13.953], [0.002, 3.658, 14.661], [0.001, 3.653, 11.287], [3.162, 1.824, 1.348], [3.161, 1.822, 3.307], [4.742, 0.909, 4.007], [4.745, 0.912, 0.648], [3.161, 1.822, 6.664], [3.162, 1.825, 8.624], [4.743, 0.912, 9.326], [4.742, 0.909, 5.966], [3.163, 1.828, 11.99], [3.164, 1.829, 13.951], [4.741, 0.914, 14.657], [4.745, 0.915, 11.288], [1.576, 4.56, 1.349], [1.58, 4.56, 3.308], [3.161, 3.647, 4.007], [3.162, 3.651, 0.647], [1.58, 4.56, 6.664], [1.581, 4.563, 8.624], [3.162, 3.651, 9.326], [3.161, 3.647, 5.966], [1.582, 4.566, 11.991], [1.581, 4.567, 13.952], [3.163, 3.655, 14.652], [3.163, 3.654, 11.287], [0.0, 1.82, 17.295], [-0.002, 1.843, 19.242], [1.565, 0.917, 19.956], [1.571, 0.92, 16.615], [-0.009, 1.841, 22.617], [-0.001, 1.809, 24.576], [1.592, 0.912, 25.215], [1.577, 0.915, 21.919], [-1.575, 4.57, 17.302], [-1.573, 4.563, 19.265], [-0.01, 3.647, 19.948], [0.002, 3.636, 16.624], [-1.574, 4.551, 22.607], [-1.592, 4.567, 24.566], [0.01, 3.657, 25.236], [0.01, 3.657, 21.893], [3.163, 1.821, 17.3], [3.16, 1.827, 19.261], [4.754, 0.92, 19.958], [4.754, 0.918, 16.617], [3.167, 1.831, 22.612], [3.164, 1.826, 24.572], [4.733, 0.907, 25.223], [4.743, 0.901, 21.921], [1.577, 4.569, 17.31], [1.564, 4.56, 19.274], [3.162, 3.659, 19.955], [3.162, 3.655, 16.613], [1.571, 4.56, 22.592], [1.596, 4.571, 24.538], [3.158, 3.646, 25.221], [3.148, 3.659, 21.919], [0.002, 1.815, 27.875], [0.001, 1.847, 29.82], [1.569, 0.915, 30.525], [1.568, 0.92, 27.164], [-1.582, 4.573, 27.875], [-1.568, 4.56, 29.837], [0.0, 3.652, 30.525], [0.003, 3.635, 27.2], [3.162, 1.817, 27.869], [3.163, 1.825, 29.829], [4.757, 0.916, 30.525], [4.758, 0.918, 27.171], [1.584, 4.572, 27.885], [1.569, 4.56, 29.843], [3.163, 3.658, 30.522], [3.161, 3.652, 27.168]]}, "run_times": ["r²SCAN+rVV10 relaxation of a strained layer in VASP, 2 runs (4 to 32 atoms): 137 to 1,839 s each on 16 vCPUs (AMD EPYC).", "r²SCAN and HSE06 levels of a strained layer in VASP, 2 runs (4 to 32 atoms): 458 to 2,902 s each on 16 vCPUs (AMD EPYC).", "r²SCAN levels of a strained layer, without and with spin–orbit coupling, in VASP, 2 runs (4 to 32 atoms): 47 to 784 s each on 16 vCPUs (Intel Xeon).", "r²SCAN relaxation of the superlattice in VASP, 2 runs (96 atoms): 1,560 to 2,679 s each on 60 vCPUs (AMD EPYC, Intel Xeon)."]}